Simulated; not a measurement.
{"formula": "Pu2BrCl3", "space_group": "C2/m", "property": "magnetic ground state among collinear orders", "method": {"name": "r²SCAN+rVV10", "program": "dft", "known_error": "On compounds of Ce, Yb and the actinides in our tests, it told rightly whether a magnet has a net moment or is an antiferromagnet in 29 of 41, and gave moments to 30 of 43 that have no magnetic order."}, "notes": ["The moments are spins alone, and a site's is that within a sphere whose radius is about 0.4 of its atom's shortest bond.", "A label such as Pu1 counts that element's sites, in the structure's order.", "The values with spin–orbit coupling rest on a further run, with no atom moved and the spins started along c. All the others leave it out. A small change in an actinide's spin doesn't show that the coupling matters little.", "A partly filled 5f shell has several states in r²SCAN, and a calculation can end in one that is up to 0.1 eV per atom above the lowest, with another gap and another ranking of the magnetic orders. In our tests, r²SCAN's volumes for metals with moments on plutonium ran from 6% too small to 10% too large. In our tests, r²SCAN put plutonium's dihalides, Pu₂Cl₅ and Pu₂Br₅ 50 to 150 meV per atom below mixtures of the metal and the trihalide. That is doubtful, since a study of the phase diagram of Pu and PuCl₃ found no lower chloride (Los Alamos report LADC-5728).", "The moments on plutonium are the spins alone, without the orbital moment, which opposes the spin and is usually as large or larger. The real moments on plutonium, and their order, may be quite different, and in many such metals they vanish. With five 5f electrons plutonium's real moment is about 1 μB at most, and with six it is zero, so a larger spin here doesn't mean a larger real moment.", "r²SCAN puts the filled 5f levels of plutonium too high and the empty ones too low, so the real gap may be much wider than r²SCAN's, as it was by 1.5 to 2 eV in our tests of three dioxides."], "caution": "Some of these results are doubtful; see the notes after them.", "values": {"magnetic_order": "ferromagnetic", "kind_of_order_is_decided_in_this_method": false, "net_moment_μB_per_formula_unit": 12.0, "magnetisation_T": 0.79, "site_moments_μB": {"Pu1": 5.29, "Pu2": 5.28}, "with_spin_orbit": {"sizes_of_spin_moments_μB": {"Pu": 5.1}, "net_spin_moment_μB_per_formula_unit": 11.73}, "without_it_on_the_same_k_points": {"sizes_of_spin_moments_μB": {"Pu": 5.28}, "net_spin_moment_μB_per_formula_unit": 12.0}}, "structure": {"cell": {"a": 17.108, "b": 4.055, "c": 12.388, "beta": 124.64}, "sites": [["Pu", "4i", 0.1116, 0, 0.4254], ["Pu", "4i", 0.3464, 0, 0.1141], ["Br", "4i", 0.0957, 0, 0.6695], ["Cl", "4i", 0.1593, 0, 0.0511], ["Cl", "4i", 0.2675, 0, 0.3997], ["Cl", "4i", 0.4522, 0, 0.7675]], "relaxed_in": "r²SCAN+rVV10", "starting_structure": "a calculated one from the Alexandria database"}, "ground_state": {"method": "r²SCAN+rVV10", "program": "dft", "energy_above_hull_meV_per_atom": 97}, "notes_on_the_results": {"notes": ["By their coarse meshes of k-points, the list's energies can be several meV off.", "The magnetic order is undecided, since the lowest states are too close to rank with confidence. One of them has opposed spins and no net moment, and the values are for another.", "This is the lowest state found from 27 collinear starts. The list's distances and energies, per Pu, are from rougher runs with fewer k-points, on the structure relaxed from parallel spins. With the full k-points, and relaxed only where that promised a gain, the best other state lies 3.9 meV per Pu higher. The list leaves out further states, from +10.4 up."]}}